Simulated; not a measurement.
{"title": "SiH₂CH₃* → SiH(CH₃)* + H*, at two neighbouring rebonded atoms at a step's foot (Si–SiH₂CH₃ and Si–H) on Si(001)-2×1 with rebonded SB steps", "sort": "decomposition of an adsorbed fragment", "process": "epitaxy on Si from the vapour, or its doping, pretreatment or contamination", "equation": "SiH₂CH₃* → SiH(CH₃)* + H*", "surface": "Si(001)-2×1 with rebonded SB steps: a strip of the top layer, three dimers long, that repeats every eight surface spacings. The steps cross its dimer rows, and the lower terrace's first atoms are bonded to their edges. It is clean but for the reacting site. The site is two neighbouring rebonded atoms at a step's foot (Si and Si), of which the first bears SiH₂CH₃ and the second H. In the equation, * marks a group on the surface.", "series": [{"series": "decomposition of an adsorbed fragment, as the face changes (reaction: SiH₂CH₃* → SiH(CH₃)* + H*; crystal: Si; cover of the other sites: none; other atom's group: H)", "what_changes": "the face", "here": "(001)-2×1 with rebonded SB steps, at two neighbouring rebonded atoms at a step's foot (Si–SiH₂CH₃ and Si–H)"}, {"series": "decomposition of an adsorbed fragment, as the reaction changes (crystal: Si; face: (001)-2×1 with rebonded SB steps; cover of the other sites: none; site: two neighbouring rebonded atoms at a step's foot; other atom's group: H)", "what_changes": "the reaction", "here": "SiH₂CH₃* → SiH(CH₃)* + H*, at two neighbouring rebonded atoms at a step's foot (Si–SiH₂CH₃ and Si–H)"}], "method": {"slab": "The slab has 7 atomic layers, and was built at the bulk's r²SCAN+rVV10 lattice constants. Its lowest two layers are held, as is the underside's ending of H. The top's reconstruction and cover were chosen, and weren't tested against others. For this record DFT relaxed all but the 128 held atoms of the slab's 276 (Si₂₀₅CH₇₀), in a periodic cell of 15.37 by 30.75 Å at 90° (4.73 nm²) that is 25 Å high.", "dft": "Plane-wave PAW DFT in our DFT code, with a cutoff of 510 eV (around which the plane waves fade out), the single k-point (0.25, 0.25), Gaussian smearing of 0.02 eV and a dipole correction. Structures were converged on r²SCAN+rVV10's own forces, to 0.03 eV/Å unless a doubt says otherwise, by our optimiser, in which a learned potential only chooses the next point. Each energy is then a single point with a search for lower electronic states, magnetic ones included. The values in HSE06-D3(BJ), rev-vdW-DF2 and RPBE are such single points on r²SCAN+rVV10's structures, and not those methods' own minima or saddles. RPBE has no dispersion term, so can put a state that dispersion binds, as it does a large adsorbed molecule, far too high.", "search": "Paths were searched with the potential PET-MAD (PET-MAD-S 1.6, learned from r²SCAN without spin), with D3(BJ) added. From 3 choices of reacting atoms it relaxed 98 poses with the bonds half made, tried to climb from 10 of them to saddles, and drove the bonds from 10 other starts, and found 10 paths, repeats included. The choices were of these sorts: the group's H moves to a surface Si atom that is two bonds from its site, and its Si atom bonds to a surface Si atom that is bonded to its site; the group's H moves to a surface Si atom that is three or more bonds from its site, and its Si atom bonds to a surface Si atom that is bonded to its site; the group's H moves to a surface Si atom that is three or more bonds from its site, and its Si atom bonds to a surface Si atom that is two bonds from its site. 2 of the lowest paths were then tried in DFT. A path, or another reaction altogether, may exist."}, "known_errors": ["This sort of step missed our check against measurements. Against a barrier that we estimated from the measured lifetime of SiH₃ on Si(001) and an assumed prefactor, with zero-point terms added and the lowest of our mechanisms, r²SCAN+rVV10 was 0.34 eV too low (36% of its size). On the same structures the error was 0.34 eV (37%) in HSE06-D3(BJ), 0.53 eV (56%) in rev-vdW-DF2, 0.40 eV (43%) in RPBE.", "In 94 random steps of this kind, a second search with two to four times the tries found a path more than 0.1 eV lower, or one with no barrier, in 6, where barriers averaged 1.0 eV. Six slower ones hadn't ended, and neither search can find a mechanism that wasn't among its routes.", "On our structures, mostly of non-metals, VASP's single points repeated 133 of r²SCAN+rVV10's barriers to 0.008 eV on average (1% of their mean size), and 159 reaction energies to 0.012 eV (1%). A finer k-mesh moved such values by under 0.01 eV on average (under 1%), and by 0.17 eV at most.", "Energies are electronic ones, extrapolated to no smearing, with no zero-point, thermal or entropy terms and no spin–orbit coupling. They hold for this slab and coverage, and the slab's size wasn't varied for this case."], "doubts": ["Some of these results are doubtful; see the notes after them."], "reacting_bonds": {"where_the_product's_search_began": "the group's H moves to a surface Si atom that is three or more bonds from its site, and its Si atom bonds to a surface Si atom that is two bonds from its site", "bonds_to_form": ["H276–Si19", "Si270–Si22"], "bonds_to_break": ["Si270–H276"]}, "outcome": "No path for this step was found, so the barrier is unknown. One search ended thus: “The search hadn't ended after 177 DFT calculations.” The product is the lowest that a separate search with the potential found, relaxed by DFT.", "values": [{"quantity": "barrier", "definition": "No path was found.", "eV": null}, {"quantity": "reaction energy", "definition": "The energy of the surface after the step less that of the surface before the step. It's negative where the step releases energy. The surface after is the lowest of 2 relaxed forms.", "eV": null}], "notes": ["HSE06-D3(BJ)'s values are less sure, since the program warned of the surface before the step and the surface after the step (dispersion reference change).", "rev-vdW-DF2's values are less sure, since the program warned of the surface after the step (unconfirmed state).", "In rev-vdW-DF2 the atoms' moments differ much from r²SCAN+rVV10's in the surface before the step and the surface after the step.", "RPBE's values are less sure, since the program warned of the surface after the step (unconfirmed state).", "In RPBE the atoms' moments differ much from r²SCAN+rVV10's in the surface before the step."], "states": {"about": "All of these are r²SCAN+rVV10's, unless a key names another method. An atom's number is its place in the cell, and a bonded neighbour is any atom within about 1.3 times the sum of the covalent radii, which at a saddle can be a mere contact. Energies count from the surface before the step, with any arriving gas far away. Stiff vibrations are the harmonic ones above 1300 cm⁻¹, of the atoms around the reacting bonds alone. Bader's charges are left out where their basins were doubtful, and on a slab with covalent bonds between like atoms, where their signs can mislead. Löwdin's are on another scale, and are too positive by the electrons that their orbitals miss, as their mean shows. Atoms' moments are Hirshfeld's. A slab's gap and edges are those of the whole thin slab at its k-points, surface states and underside included, so they aren't the material's own. Those points omit Γ, so they can overstate even the slab's gap, and serve only to compare states. The dipole is the whole cell's, and is positive where its positive end is on top.", "in_order": [{"state": "the surface before the step", "is": "a minimum", "energy_eV": 0.0, "lengths_Å": {"H276–Si19": 4.0, "Si270–Si22": 4.59, "Si270–H276": 1.49}, "stiff_vibrations_per_cm": [1446, 1448, 2180, 2186, 3022, 3106, 3111], "bonded_neighbours_Å": {"Si19": "Si15 2.34, Si51 2.39, Si50 2.39", "Si22": "Si53 2.37, Si54 2.38, Si26 2.48", "Si270": "H276 1.49, H275 1.49, C271 1.87, Si23 2.34", "H276": "Si270 1.49"}, "loewdin_charges_e": {"Si19": -0.13, "Si22": 0.04, "Si270": 0.61, "H276": -0.08, "mean of all atoms": 0.04}, "moments_muB": {"cell": 0.0, "Si21": 0.56, "Si22": -0.55, "Si2": 0.35, "Si1": -0.34}, "gap_eV": {"r²SCAN+rVV10": 0.42, "HSE06-D3(BJ)": 0.7}, "band_edges_from_the_vacuum_eV": {"r²SCAN+rVV10": {"highest_filled": -4.98, "lowest_empty": -4.56}, "HSE06-D3(BJ)": {"highest_filled": -5.09, "lowest_empty": -4.38}}, "dipole_e_Å": -0.1}, {"state": "the surface after the step", "is": "a minimum", "energy_eV": -0.87, "lengths_Å": {"H276–Si19": 1.49, "Si270–Si22": 2.42, "Si270–H276": 4.7}, "stiff_vibrations_per_cm": [1438, 1445, 2134, 2160, 3019, 3106, 3113], "bonded_neighbours_Å": {"Si19": "H276 1.49, Si50 2.35, Si51 2.36, Si15 2.40", "Si22": "Si54 2.38, Si270 2.42, Si53 2.45, Si26 2.49", "Si270": "H275 1.50, C271 1.87, Si23 2.42, Si22 2.42", "H276": "Si19 1.49"}, "loewdin_charges_e": {"Si19": 0.17, "Si22": 0.0, "Si270": 0.55, "H276": -0.04, "mean of all atoms": 0.04}, "moments_muB": {"cell": 2.0, "Si21": 0.58, "Si15": 0.55, "Si44": 0.54, "Si41": -0.54}, "gap_eV": {"r²SCAN+rVV10": 0.65, "HSE06-D3(BJ)": 0.94}, "band_edges_from_the_vacuum_eV": {"r²SCAN+rVV10": {"highest_filled": -4.88, "lowest_empty": -4.23}, "HSE06-D3(BJ)": {"highest_filled": -5.01, "lowest_empty": -4.07}}, "dipole_e_Å": 0.26}]}, "structures": {"about": "Positions in Å of the reacting groups and the atoms that hold them, with the vacuum along +z. The slab is periodic in its plane, so two bonded atoms may be printed a cell apart. The minima and saddles are r²SCAN+rVV10's.", "the surface before the step": "Si15 7.69 2.90 13.19; Si19 7.68 5.12 13.91; Si22 3.84 10.58 13.69; Si23 7.70 10.59 13.76; Si26 3.81 13.05 13.57; Si50 5.87 5.68 12.46; Si51 9.50 5.67 12.46; Si53 1.92 9.79 12.54; Si54 5.78 9.84 12.54; Si270 7.75 9.87 15.99; C271 8.80 11.01 17.03; H275 6.34 9.86 16.49; H276 8.25 8.47 16.03", "the surface after the step": "Si15 7.69 2.71 13.61; Si19 7.71 5.11 13.65; Si22 4.03 10.57 13.75; Si23 7.50 10.58 13.75; Si26 3.83 13.04 13.55; Si50 5.80 5.73 12.42; Si51 9.66 5.67 12.46; Si53 1.99 9.79 12.64; Si54 5.77 9.89 12.27; Si270 5.77 9.89 15.29; C271 5.77 10.46 17.07; H275 5.77 8.39 15.22; H276 7.69 5.61 15.05"}, "notes_on_the_results": {"doubts": ["In at least one state a bare dimer is flat, with opposed spins, where the clean face's are buckled. The values may include that change, whose sign depends on the method.", "The program warned of the electronic state or energy of the surface before the step (changed order)."]}, "run_times": ["relaxations with the learned potential PET-MAD and D3(BJ) (276 atoms): 118 s on 8 vCPUs (AMD EPYC).", "r²SCAN+rVV10 relaxation in our DFT code, with the learned potential PET-MAD choosing the steps, 4 runs (276 atoms): 875 to 1,027 s each on 16 vCPUs (AMD EPYC, Intel Xeon).", "a run of our DFT code that needed more memory, 21 runs (276 atoms): 235 to 6,294 s each on 16 vCPUs (AMD EPYC, AMD EPYC 9755, Intel Xeon, Intel Xeon 6975P-C).", "r²SCAN+rVV10 single point in our DFT code, with a search for lower electronic states, 10 runs (276 atoms): 914 to 6,463 s each on 32 vCPUs (AMD EPYC, Intel Xeon).", "r²SCAN+rVV10 relaxation in our DFT code, with the learned potential PET-MAD choosing the steps, 6 runs (276 atoms): 932 to 5,239 s each on 32 vCPUs (AMD EPYC, Intel Xeon).", "search for the step's paths with the learned potential PET-MAD and D3(BJ) (276 atoms): 8,418 s on 16 vCPUs (AMD EPYC).", "r²SCAN+rVV10 search for saddles and their ends in our DFT code, with the learned potential PET-MAD choosing the steps (276 atoms): 54,112 s on 32 vCPUs (Intel Xeon).", "search for the lowest product with the learned potential PET-MAD and D3(BJ) (276 atoms): 1,041 s on 16 vCPUs (AMD EPYC).", "rev-vdW-DF2 single point in our DFT code, with a search for lower electronic states, 2 runs (276 atoms): 714 to 1,932 s each on 32 vCPUs (AMD EPYC, Intel Xeon).", "RPBE single point in our DFT code, with a search for lower electronic states, 2 runs (276 atoms): 1,656 to 3,864 s each on 16 vCPUs (AMD EPYC, Intel Xeon Platinum 8488C).", "HSE06-D3(BJ) single point in our DFT code, with a search for lower electronic states, 2 runs (276 atoms): 62 to 107 s each on one H100.", "r²SCAN+rVV10 force constants by finite differences in our DFT code, 2 runs (276 atoms): 19,911 to 27,321 s each on 32 vCPUs (Intel Xeon, Intel Xeon 6975P-C)."]}